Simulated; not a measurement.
{"formula": "Li2HPO3·H2O", "space_group": "P2_1/c", "property": "point defect", "of": {"defect": "O vacancy", "site_is_one_of": [["O", "4e", 0.1054, 0.5066, 0.8952], ["O", "4e", 0.18, 0.6394, 0.4222], ["O", "4e", 0.185, 0.1425, 0.9276], ["O", "4e", 0.2238, 0.7112, 0.7281], ["O", "4e", 0.2623, 0.1378, 0.2473], ["O", "4e", 0.3021, 0.1481, 0.5581], ["O", "4e", 0.3106, 0.6331, 0.0671], ["O", "4e", 0.3907, 0.0002, 0.1028]]}, "method": {"name": "HSE06 supercell at one k-point, with the atoms held where r²SCAN+rVV10 left them after a search in PBEsol, and corrected for its size", "program": "VASP 6.6.1, with our DFT code for the band gap and the permittivities, and pydefect 0.10.1 for the correction", "known_error": "Seven anion vacancies' levels were 0.5 eV from measured ones on average."}, "notes": ["Only the nearest neighbours are listed, so longer bonds may be left out.", "The remaining notes are on the crystal's structure and ground state.", "The gap in r²SCAN+rVV10 is typically 20 to 30% too narrow, by our tests."], "caution": "Some of these results are doubtful; see the notes after them.", "structure": {"cell": {"a": 4.985, "b": 8.975, "c": 16.646, "beta": 93.41}, "sites": [["Li", "4e", 0.1771, 0.1478, 0.0468], ["Li", "4e", 0.1887, 0.6796, 0.6114], ["Li", "4e", 0.3047, 0.6686, 0.9461], ["Li", "4e", 0.3069, 0.1569, 0.4399], ["H", "4e", 0.0755, 0.7358, 0.2511], ["H", "4e", 0.2271, 0.0111, 0.8078], ["H", "4e", 0.2271, 0.0632, 0.288], ["H", "4e", 0.3062, 0.0225, 0.6818], ["H", "4e", 0.2884, 0.0802, 0.1984], ["H", "4e", 0.3886, 0.7341, 0.2426], ["P", "4e", 0.2002, 0.0113, 0.602], ["P", "4e", 0.3023, 0.0019, 0.8905], ["O", "4e", 0.1054, 0.5066, 0.8952], ["O", "4e", 0.18, 0.6394, 0.4222], ["O", "4e", 0.185, 0.1425, 0.9276], ["O", "4e", 0.2238, 0.7112, 0.7281], ["O", "4e", 0.2623, 0.1378, 0.2473], ["O", "4e", 0.3021, 0.1481, 0.5581], ["O", "4e", 0.3106, 0.6331, 0.0671], ["O", "4e", 0.3907, 0.0002, 0.1028]], "relaxed_in": "r²SCAN+rVV10", "starting_structure": "a calculated one from the Materials Project"}, "values": {"host_band_gap_eV": 7.91, "stable_charges": [2, 0, -2], "transition_levels": [{"charges": "+2/0", "above_valence_band_eV": 2.81, "below_conduction_band_eV": 5.11}, {"charges": "0/-2", "above_valence_band_eV": 5.98, "below_conduction_band_eV": 1.93}]}, "ground_state": {"method": "r²SCAN+rVV10", "program": "our DFT code", "energy_above_hull_meV_per_atom": 18, "magnetic_order": "none"}, "notes_on_the_results": {"notes": ["Charges from +2 to −2 were calculated, in a supercell of 160 atoms whose images lie 10.0 Å apart. There, at one mean-value k-point, away from Γ, VASP relaxed 13 defect structures with PBEsol, and then, with r²SCAN+rVV10, the best at each charge that the defect held. A relaxation stops, often at its first step in the second functional, once it is predicted to gain under 4 meV more in the first or 8 meV in the second, and that gain is counted. One that runs out of steps may have up to 50 meV left. The size correction (after Kumagai and Oba) uses a static permittivity of 4.0 to 5.9 by axis. Of the eight sites that O has, only three were calculated.", "VASP then ran HSE06 on five of the defect's structures and on the perfect cell, with the atoms held. Those are the states that were stable in r²SCAN or might become so, and the hybrid hasn't tested any other charge. The valence-band top is the perfect cell's highest level, moved by r²SCAN's step from its k-point to the true top, and the gap of 7.9 eV is HSE06's by our DFT code.", "As the Fermi level rises through the gap, the defect's charge goes from +2 to 0, then −2. (+2/0) lies 2.81 eV above the valence-band top and 5.11 eV below the conduction-band bottom. It takes more than one electron at once (negative U), and there the charge +1 lies 0.22 eV higher. (0/−2) lies 5.98 eV above the valence-band top and 1.93 eV below the conduction-band bottom. It takes more than one electron at once (negative U), and there the charge −1 lies 0.87 eV higher.", "Counting from the valence-band top, the study from r²SCAN+rVV10's energies, in the same gap, has (+2/0) at 2.65 eV; (0/−2) at 5.76 eV.", "At a charge of +2, one Li atom nearby moves 1.6 Å away from the site, and then has 4 O at 1.95 to 2.12 Å, while 2 other Li atoms move 1.3 to 1.5 Å. At a charge of 0, its nearest P (at first 1.53 Å away) moves about 0.2 Å inwards. At a charge of −2, one H atom nearby moves 1.4 Å, and then has 1 O at 1.02 Å, while 3 other H atoms move 0.8 to 1.2 Å.", "It didn't settle on every site, so a lower one may have been missed.", "HSE06 often makes so wide a gap too narrow, by a few tenths of an eV or, in the widest, by over 2 eV, so levels may lie further from one edge or both than is given, and one just inside the true gap may be missed."]}, "run_times": {"this_property": ["Our DFT code, r²SCAN single point, 2 runs (80 atoms): 9 s (16 k-points) and 26 s (60 k-points) on 16 vCPUs (AMD EPYC).", "Our DFT code, r²SCAN single point with band energies, 3 runs (80 atoms): from 11 s (16 k-points, bands at 5 k-points) to 33 s (16 k-points, bands at 44 k-points) on 16 vCPUs (AMD EPYC), summing to 57 s.", "Our DFT code, HSE06 single point with band energies (80 atoms, 8 k-points, bands at 2 k-points): 3.5 min on 32 vCPUs (AMD EPYC).", "Our DFT code, r²SCAN DFPT Γ-point phonons, permittivity and Born charges with their ground state (80 atoms, 16 k-points, further k-points of its own for the field's response): 4.7 min on 16 vCPUs (AMD EPYC).", "pydefect, finite-size charge corrections, 17 runs: 2 to 4 s each on 4 vCPUs, summing to 50 s.", "Its runs, timed or not, include those on the perfect crystal, and the semilocal search for the defect's structures."]}}